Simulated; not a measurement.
{"formula": "PrAlH6", "space_group": "R-3m", "property": "large polarons", "method": {"name": "r²SCAN, by Fröhlich's model and Feynman's solution of it, from the band masses, the Born charges and the vibrations at Γ", "program": "our DFT code", "known_error": "In our tests on six simple semiconductors and halides, the electrons' coupling lay within 20% of the value that follows from measurements in five (listed by Devreese, arXiv:cond-mat/0004497) and was half of it in CuCl (whose measured phonon we took from memory), and holes, edges of d or f bands and compounds of Pb, Bi or Po weren't tested; none of those tests used our PAW files with 4f in the core."}, "notes": ["With 4f held in the core, the band edges are those of the other electrons, and the real crystal may have a 4f level between them.", "Masses are in electron masses, at the polar phonons' energy from each band edge, and α is the Fröhlich coupling. The model leaves out short-range forces, which can trap a carrier whatever its α.", "Here k is in the reciprocal vectors of the cell that is given.", "The remaining notes are on the crystal's structure and ground state.", "Pr is calculated as trivalent, with its 4f electrons held in the core, so their moment and levels are left out. Its PAW file is pslibrary's, regenerated with an added f projector that was set by agreement with VASP.", "The gap in r²SCAN is usually too narrow, but the 4f levels that are left out, above all Pr's and Tb's, can really lie inside a wide gap, and make the real one narrower still."], "caution": "Some of these results are doubtful; see the notes after them.", "structure": {"cell": {"a": 6.474, "c": 6.234}, "sites": [["Pr", "3a", 0, 0, 0], ["Al", "3b", 0, 0, 0.5], ["H", "18h", 0.1186, 0.8814, 0.6747]], "relaxed_in": "r²SCAN", "starting_structure": "a calculated one from the Materials Project"}, "values": {"electron_frohlich_coupling": null, "electron_polaron_binding_meV": null, "electron_polaron_mass_m_e": null, "hole_frohlich_coupling": null, "hole_polaron_binding_meV": null, "hole_polaron_mass_m_e": null, "mean_longitudinal_polar_phonon_meV": null}, "ground_state": {"method": "r²SCAN", "program": "our DFT code", "energy_above_hull_meV_per_atom": 0, "magnetic_order_without_4f_moments": "none"}, "notes_on_the_results": {"notes": ["A vibration at Γ is imaginary, at 137i cm⁻¹, so the crystal would distort. That vibration's kinetic energy is 100% H.", "ε∞ is 5.90. What follows is for the undistorted crystal, and leaves out any vibration that stays imaginary with the long wave's own field. By the others, 1/ε∞ − 1/ε₀, as a mean over directions, is 0.122. The longitudinal polar modes that screen most lie between 28 and 196 meV. One mean stands for them only roughly. Of all this, only ε∞ counts as a value.", "Electrons, at Γ: the conductivity mass is 0.31, and α uses ⟨√m⟩² = 0.34. Summed over the polar modes, α is 0.82, and with a mean phonon of 112 meV the length √(ħ/2mω) is 10.0 Å. The polaron is bound by 93.2 meV, and its mass is 0.37. With the band's anisotropy, the coupling is taken to add to the polaron's mass as α = 0.93 would in a round band. By direction and band, the masses run from about 0.24 to 0.87 or more, so one mass stands for them only roughly. Another valley at the zone-boundary point k = (0.5, 0.5, 0), 0.11 eV further from the gap, is left out. None of these numbers for the electrons counts as a value, since the crystal would distort.", "Holes, at the zone-boundary point k = (0.5, 0, 0.5): the conductivity mass is 0.82, and α uses ⟨√m⟩² = 0.95. Summed over the polar modes, α is 1.39, and with a mean phonon of 111 meV the length √(ħ/2mω) is 6.0 Å. The polaron is bound by 156 meV, and its mass is 1.1. With the band's anisotropy, the coupling is taken to add to the polaron's mass as α = 1.69 would in a round band. By direction and band, the masses run from about 0.39 to 1.9 or more, so one mass stands for them only roughly. None of these numbers for the holes counts as a value, since the crystal would distort."]}, "run_times": {"this_property": ["Our DFT code, r²SCAN DFPT Γ-point phonons, permittivity and Born charges with their ground state (8 atoms, 128 k-points, 128-point k-mesh for the field's response in a reduced basis, 768-point k-mesh for the sum of the electric susceptibility): 76 s on 4 vCPUs (Intel Xeon).", "Our DFT code, r²SCAN single point with band energies, 5 runs (8 atoms, 128 k-points): from 4 s (bands at 6 k-points) to 8 s (bands at 98 k-points) on 4 vCPUs (Intel Xeon), summing to 28 s.", "Together these used 6.9 vCPU-minutes."]}}